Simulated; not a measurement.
{"formula": "BaAu2ZnIn", "space_group": "I-4m2", "property": "Bader charges", "method": {"name": "r²SCAN, with Bader's analysis of the density", "program": "our DFT code", "known_error": "In our tests on over 100 crystals, our DFT code's and VASP's mean charges of an element differed by 0.01 e in the median, and by about 0.3 e at most, in perchlorates, where our DFT code's match a calculation with all the electrons."}, "notes": ["A Bader charge is not an oxidation state: in a salt it's usually smaller, and in an alloy it also counts how the atoms share the space.", "Our own script averages the atoms' charges, and gives any maximum of the density on a bond between two like atoms of a non-metal or metalloid to those atoms.", "Electrons between the atoms, as in an electride, count as an atom's unless the density has a maximum there.", "The values leave out spin–orbit coupling."], "structure": {"cell": {"a": 4.54, "c": 11.975}, "sites": [["Ba", "2a", 0, 0, 0], ["Au", "4e", 0, 0, 0.3801], ["Zn", "2c", 0, 0.5, 0.25], ["In", "2d", 0, 0.5, 0.75]], "relaxed_in": "r²SCAN", "starting_structure": "a calculated one from the Alexandria database"}, "values": {"mean_charges_e": {"Ba": 1.34, "Au": -1.01, "Zn": 0.25, "In": 0.42}, "mean_basin_volumes_Å3": {"Ba": 26.7, "Au": 28.7, "Zn": 17.6, "In": 21.8}}, "ground_state": {"method": "r²SCAN", "program": "our DFT code", "energy_above_hull_meV_per_atom": 32, "magnetic_order": "none"}, "run_times": {"this_property": ["Our DFT code, r²SCAN single point with Bader charges (5 atoms, 864 k-points): 25 s on 4 vCPUs (AMD EPYC)."]}}